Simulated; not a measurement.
{"formula": "Ba3Sb2S7", "space_group": "C2/c", "property": "dielectric response", "method": {"name": "r²SCAN perturbation theory for the field, and r²SCAN+rVV10 finite displacements for the vibrations, at 0 K", "program": "dft", "known_error": "In our tests against measurements, in r²SCAN, electronic permittivities of main-group and closed-shell compounds were typically 4% too high (65 crystals), and static ones under 20 were 4% off (85, mostly measured at room temperature)."}, "notes": ["The indices and the reflectance, at normal incidence, hold well below the gap and above the vibrations, and the polarisability is by Clausius and Mossotti's relation. A single permittivity is a mean over directions, and the single index and the reflectance follow from the mean electronic permittivity. The principal indices are listed lowest first, and the birefringence is their spread.", "Tensors have x along a and y in the plane of a and b, and a Born tensor is that of the atom at its site's listed position, with a row for each direction of the field. An element's sites are numbered in the structure's order.", "The listed frequencies are harmonic, at Γ and transverse, with each degenerate set given once. Stability away from Γ wasn't calculated.", "The values leave out spin–orbit coupling.", "The remaining notes are on the crystal's structure and ground state.", "The gap in r²SCAN+rVV10 is typically 20 to 30% too narrow, by our tests."], "values": {"static_permittivity": 11.2, "electronic_permittivity": 5.37, "ionic_permittivity": 5.86, "refractive_index": 2.32, "principal_refractive_indices": [2.298, 2.321, 2.332], "birefringence": 0.033, "reflectance_below_the_gap": 0.158, "electronic_polarisability_Å3_per_formula_unit": 49.1, "static_permittivity_tensor": [[10.8, 0, 0.3], [0, 12.2, 0], [0.3, 0, 10.8]], "electronic_permittivity_tensor": [[5.42, 0, 0.02], [0, 5.28, 0], [0.02, 0, 5.41]], "born_charges_e": [{"site": "Ba1", "mean": 2.72, "tensor": [[2.69, 0.18, 0.01], [0.19, 2.68, 0.04], [-0.05, 0.11, 2.8]]}, {"site": "Ba2", "mean": 2.63, "tensor": [[2.72, -0.23, 0.04], [-0.48, 2.41, 0.25], [0.02, -0.04, 2.76]]}, {"site": "Ba3", "mean": 2.72, "tensor": [[2.78, -0.02, -0.01], [-0.13, 3.19, 0], [0.02, 0.04, 2.18]]}, {"site": "Sb1", "mean": 2.67, "tensor": [[1.62, 0.4, 0.12], [0.25, 3.8, -0.08], [0.84, -0.08, 2.59]]}, {"site": "Sb2", "mean": 2.33, "tensor": [[3.56, -0.32, 0.42], [-0.23, 1.34, 0.03], [0.32, 0, 2.08]]}, {"site": "S1", "mean": -1.97, "tensor": [[-2.36, 0.13, 0.18], [0.27, -1.8, 0.03], [-0.46, -0.03, -1.73]]}, {"site": "S2", "mean": -1.42, "tensor": [[-1.18, -0.02, -0.2], [0.01, -1.63, 0.07], [0.33, -0.04, -1.46]]}, {"site": "S3", "mean": -2.4, "tensor": [[-2.28, -0.35, -0.31], [0, -3.28, -0.24], [-0.33, 0.21, -1.65]]}, {"site": "S4", "mean": -2.52, "tensor": [[-3.26, -0.04, -0.58], [0.15, -2.35, 0.06], [-0.57, -0.14, -1.94]]}, {"site": "S5", "mean": -0.98, "tensor": [[-0.24, -0.03, 0.22], [0.04, -1.05, 0.16], [-0.27, 0.09, -1.64]]}, {"site": "S6", "mean": -1.88, "tensor": [[-1.94, -0.08, -0.07], [0.07, -1.64, -0.19], [0, -0.27, -2.06]]}, {"site": "S7", "mean": -1.9, "tensor": [[-2.1, -0.32, 0.2], [-0.1, -1.68, 0.24], [0.14, 0.18, -1.93]]}], "infrared_active_frequencies_cm-1": [36, 43, 56, 58, 60, 61, 63, 67, 68, 71, 73, 74, 76, 80, 81, 83, 86, 87, 88, 91, 94, 99, 106, 110, 111, 115, 116, 122, 124, 125, 133, 134, 140, 147, 155, 155, 156, 159, 164, 166, 171, 177, 181, 183, 186, 187, 199, 202, 206, 209, 210, 213, 216, 223, 225, 253, 257, 289, 292, 292, 298, 323, 331, 346, 346, 348, 353, 486, 492], "permittivity_that_each_adds": [0.01, 0.0, 0.02, 0.07, 0.01, 0.13, 0.02, 0.1, 0.03, 0.15, 0.02, 0.01, 0.0, 0.0, 0.06, 0.01, 0.0, 0.33, 0.04, 0.08, 0.22, 0.03, 0.34, 0.0, 0.49, 0.0, 0.15, 0.05, 0.04, 0.04, 0.23, 0.12, 0.11, 0.02, 0.02, 0.03, 0.45, 0.0, 0.42, 0.0, 0.12, 0.04, 0.14, 0.0, 0.36, 0.1, 0.02, 0.12, 0.04, 0.08, 0.03, 0.1, 0.07, 0.11, 0.06, 0.06, 0.02, 0.2, 0.07, 0.0, 0.11, 0.08, 0.0, 0.0, 0.02, 0.0, 0.05, 0.0, 0.0], "other_optical_frequencies_cm-1": [45, 46, 51, 55, 56, 57, 59, 60, 61, 65, 68, 70, 71, 71, 73, 79, 81, 81, 82, 87, 90, 91, 92, 95, 97, 103, 104, 107, 109, 114, 125, 125, 134, 134, 138, 143, 144, 149, 152, 154, 156, 159, 166, 169, 171, 179, 184, 185, 188, 193, 207, 210, 217, 217, 220, 221, 226, 230, 253, 257, 285, 290, 297, 306, 310, 317, 342, 345, 354, 359, 486, 492], "highest_polar_longitudinal_frequency_cm-1": 492}, "structure": {"cell": {"a": 18.337, "b": 12.249, "c": 13.159, "beta": 110.14}, "sites": [["Ba", "8f", 0.0982, 0.0038, 0.1727], ["Ba", "8f", 0.1061, 0.4988, 0.1766], ["Ba", "8f", 0.131, 0.2551, 0.4428], ["Sb", "8f", 0.0836, 0.2769, 0.9079], ["Sb", "8f", 0.2304, 0.0283, 0.9897], ["S", "8f", 0.0523, 0.251, 0.6278], ["S", "8f", 0.0542, 0.2539, 0.1804], ["S", "8f", 0.0791, 0.4796, 0.9122], ["S", "8f", 0.0856, 0.0083, 0.9153], ["S", "8f", 0.1418, 0.2517, 0.1137], ["S", "8f", 0.2458, 0.1013, 0.6349], ["S", "8f", 0.2476, 0.1033, 0.362]], "relaxed_in": "r²SCAN+rVV10", "starting_structure": "a calculated one from the Materials Project"}, "ground_state": {"method": "r²SCAN+rVV10", "program": "dft", "energy_above_hull_meV_per_atom": 0, "magnetic_order": "none"}, "notes_on_the_results": {"notes": ["Of the 5.86 that the ions add to the mean permittivity, 0.49 comes from the vibration at 111 cm⁻¹ (kinetic energy 63% Ba, 27% S and 10% Sb). The lowest vibration that adds 0.1 or more is at 61 cm⁻¹ (47% Ba, 34% Sb and 19% S), and adds 0.13. The polar vibrations' mean frequency, weighted by what each adds and taken over inverse squares, is 120 cm⁻¹. That leaves out those under 60 cm⁻¹, which together add only 0.10.", "The lowest optical vibration's kinetic energy is 50% Ba, 27% Sb and 23% S, and the highest one's 100% S.", "The structure's symmetry forbids piezoelectricity."]}, "run_times": {"this_property": ["r²SCAN+rVV10 finite-difference Γ-point phonons with their ground state (48 atoms, 16 k-points): 34 min on 16 vCPUs (Intel Xeon).", "r²SCAN DFPT permittivity and Born charges with their ground state (48 atoms, 16 k-points, further k-points of its own for the field's response): 1.9 min on 16 vCPUs (AMD EPYC).", "Together these used 9.5 vCPU-hours."]}}